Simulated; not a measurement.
{"formula": "Ca5Rh2", "space_group": "C2/m", "property": "electric field gradients and quadrupole couplings", "method": {"name": "r²SCAN", "program": "dft", "known_error": "In our tests on 74 crystals, 83 quadrupole couplings of various elements lay typically 10% from the measured ones, and within 25% four times in five, though small ones can be far off."}, "notes": ["The gradients are for atoms at rest. Vzz is the tensor's principal value of largest size. A coupling is the size of eQVzz/h, for the isotope's tabulated quadrupole moment Q (Stone, IAEA, INDC(NDS)-0833, 2021). A site's number counts its element's sites in the structure's order."], "caution": "Some of these results are doubtful; see the notes after them.", "structure": {"cell": {"a": 10.158, "b": 6.323, "c": 12.883, "beta": 103.53}, "sites": [["Ca", "4i", 0.0373, 0, 0.1416], ["Ca", "4i", 0.0815, 0, 0.6385], ["Ca", "4i", 0.299, 0, 0.4017], ["Ca", "4i", 0.3148, 0, 0.9901], ["Ca", "4i", 0.425, 0, 0.739], ["Rh", "8j", 0.196, 0.2817, 0.8021]], "relaxed_in": "r²SCAN", "starting_structure": "a calculated one from the Open Quantum Materials Database"}, "values": {"sites": {"Ca1": {"Vzz_1e21_V_per_m2": -3.62, "asymmetry": 0.79, "Vzz_axis": "along a", "isotope": "43Ca", "quadrupole_coupling_size_MHz": 3.57, "highest_NQR_line_MHz": 0.713}, "Ca2": {"Vzz_1e21_V_per_m2": 2.19, "asymmetry": 0.35, "Vzz_axis": "at 87° to its shortest bond (to Rh)", "isotope": "43Ca", "quadrupole_coupling_size_MHz": 2.16, "highest_NQR_line_MHz": 0.458}, "Ca3": {"Vzz_1e21_V_per_m2": -2.83, "asymmetry": 0.19, "Vzz_axis": "along c", "isotope": "43Ca", "quadrupole_coupling_size_MHz": 2.79, "highest_NQR_line_MHz": 0.596}, "Ca4": {"Vzz_1e21_V_per_m2": -3.59, "asymmetry": 0.62, "Vzz_axis": "at 38° to its shortest bond (to Rh)", "isotope": "43Ca", "quadrupole_coupling_size_MHz": 3.55, "highest_NQR_line_MHz": 0.729}, "Ca5": {"Vzz_1e21_V_per_m2": -3.32, "asymmetry": 0.61, "Vzz_axis": "along a", "isotope": "43Ca", "quadrupole_coupling_size_MHz": 3.27, "highest_NQR_line_MHz": 0.673}, "Rh": {"Vzz_1e21_V_per_m2": -7.31, "asymmetry": 0.45}}}, "ground_state": {"method": "r²SCAN", "program": "dft", "energy_above_hull_meV_per_atom": 46, "magnetic_order": "none"}, "notes_on_the_results": {"notes": ["At Rh, a coarser mesh of k-points may change the gradient by up to a quarter, or by 0.04 × 10²¹ V/m² where it is small.", "The remaining notes are on the crystal's structure and ground state.", "The crystal lies 46 meV per atom above another structure of this formula, one from Alexandria in space group C2/c."]}, "run_times": {"this_property": ["r²SCAN single point with electric field gradients, 2 runs (14 atoms): 21 s (240 k-points) and 32 s (480 k-points) on 16 vCPUs (Intel Xeon)."]}}